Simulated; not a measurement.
{"formula": "AcCl3", "space_group": "P6_3/m", "property": "point defect", "of": {"defect": "interstitial Li"}, "method": {"name": "DD-RSH-CAM supercell at one k-point, with the atoms held where r²SCAN+rVV10 left them after a search in PBEsol, and corrected for its size", "program": "VASP 6.6.1, with our DFT code for the band gap and the permittivities, and pydefect 0.10.1 for the correction", "known_error": "This sort of defect wasn't checked systematically, but donors' levels deeper than 0.1 eV were 0.4 eV from measured ones on average, and anion vacancies' 0.2 eV."}, "notes": ["Charges from +1 to −1 were calculated, in a supercell of 48 atoms whose images lie 11.9 Å apart. There, at one mean-value k-point, away from Γ, VASP relaxed six defect structures with PBEsol, and then, with r²SCAN+rVV10, the best at each charge that the defect held. A relaxation stops, often at its first step in the second functional, once it is predicted to gain under 4 meV more in the first or 8 meV in the second, and that gain is counted. One that runs out of steps may have up to 50 meV left. The size correction (after Kumagai and Oba) uses a static permittivity of 7.0 to 9.3 by axis.", "Only its likeliest places were calculated, so a lower one may have been missed. Only the nearest neighbours are listed, so longer bonds may be left out.", "The remaining notes are on the crystal's structure and ground state.", "The gap of a halide in r²SCAN+rVV10 is typically 25 to 35% too narrow, by our tests."], "caution": "The crystal's structure or ground state is in some doubt; see the notes after the results.", "values": {"host_band_gap_eV": 7.95, "stable_charges": [1, 0], "further_charges_may_be_stable": true, "transition_levels": [{"charges": "+1/0", "above_valence_band_eV": 7.34, "below_conduction_band_eV": 0.61}]}, "structure": {"cell": {"a": 7.615, "c": 4.553}, "sites": [["Ac", "2c", "1/3", "2/3", 0.25], ["Cl", "6h", 0.3861, 0.0867, 0.25]], "relaxed_in": "r²SCAN+rVV10", "starting_structure": "a measured one from the Crystallography Open Database"}, "ground_state": {"method": "r²SCAN+rVV10", "program": "our DFT code", "energy_above_hull_meV_per_atom": 0, "magnetic_order": "none"}, "notes_on_the_results": {"notes": ["VASP then ran DD-RSH-CAM on two of the defect's structures and on the perfect cell, with the atoms held. Those are the states that were stable in r²SCAN or might become so, and the hybrid hasn't tested any other charge. The valence-band top is the perfect cell's highest level, moved by r²SCAN's step from its k-point to the true top, and the gap of 8.0 eV is DD-RSH-CAM's by our DFT code. These values leave out spin–orbit coupling, which narrows the ground state's gap by 0.05 eV. DD-RSH-CAM's share of exact exchange falls from 100% at short range to 31% at long range, which is the inverse of the crystal's electronic permittivity, and is half way between at 0.4 Å.", "As the Fermi level rises through the gap, the defect's charge goes from +1 to 0. (+1/0) lies 7.34 eV above the valence-band top and 0.61 eV below the conduction-band bottom. No negative state was found to be stable in the gap (but no starting structure put a second electron into the first one's distortion).", "Counting from the valence-band top, the study from r²SCAN+rVV10's energies, in HSE06's gap of 6.4 eV, has (+1/0) at 5.82 eV. That puts (+1/0) 0.55 eV below HSE06's conduction-band bottom. That study's energy at a charge of 0 isn't plain r²SCAN's, whose self-interaction tends to spread a carrier. The trapped electron's energy is taken from its orbital, as calculated in the same structure without that carrier.", "At a charge of +1, it has 6 Cl at 2.74 to 2.79 Å. At a charge of 0, with one unpaired electron and 85% of the atoms' spin on two Ac, it has 6 Cl at 2.51 to 2.90 Å.", "With self-interaction taken out, the study in r²SCAN traps an electron 0.55 eV from the conduction-band bottom, at a charge of 0. Methods can differ by half an eV or more on such a carrier, even on one structure.", "The remaining notes are on the crystal's structure and ground state.", "Learned potentials relaxed some other structures of this formula and put them higher, and DFT didn't calculate them, so one may still be lower."]}, "run_times": {"this_property": ["Our DFT code, r²SCAN DFPT permittivity and Born charges with their ground state (8 atoms, 45 k-points, 96-point k-mesh for the field's response in a reduced basis, 640-point k-mesh for the sum of the electric susceptibility): 3.4 min on 4 vCPUs (AMD EPYC).", "Our DFT code, RPA@r²SCAN dielectric matrix at one q-point with its ground state (8 atoms, 2 k-points, 954 empty bands, 150 eV screening cutoff): 24 s on 16 vCPUs (Intel Xeon).", "Our DFT code, DD-RSH-CAM single point (8 atoms, 36 k-points): 19 s on 16 vCPUs (AMD EPYC).", "Our DFT code, DD-RSH-CAM's screened stand-in single point with band energies (8 atoms, 36 k-points, bands at 1 k-point): 46 s on 16 vCPUs (Intel Xeon).", "Our DFT code, r²SCAN single point, 2 runs (8 atoms): 4 s (45 k-points) and 9 s (200 k-points) on 4 vCPUs (AMD EPYC).", "Our DFT code, r²SCAN single point with band energies, 3 runs (8 atoms): from 4 s (45 k-points, bands at 11 k-points) to 10 s (112 k-points, bands at 4 k-points) on 4 vCPUs (AMD EPYC), summing to 23 s.", "Our DFT code, HSE06 single point with band energies (8 atoms, 36 k-points, bands at 1 k-point): 40 s on 16 vCPUs (AMD EPYC).", "Our DFT code, r²SCAN DFPT Γ-point phonons, permittivity and Born charges with their ground state (8 atoms, 45 k-points, 96-point k-mesh for the field's response in a reduced basis, 640-point k-mesh for the sum of the electric susceptibility): 2.0 min on 16 vCPUs (AMD EPYC).", "pydefect, finite-size charge corrections, 12 runs: 2 to 3 s each on 4 vCPUs (Intel Xeon), summing to 26 s.", "Its runs, timed or not, include those on the perfect crystal, and the semilocal search for the defect's structures."]}}